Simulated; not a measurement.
{"formula": "K2SrP4O12", "space_group": "I-4", "property": "surface energy and band edges", "of": {"face": "(1 0 0)", "termination": "O, with half a plane of O at 1.03 Å, P at 1.24 Å, 3 O at 1.45 Å, P at 1.70 Å and O at 2.48 Å beneath it as cut"}, "method": {"name": "r²SCAN on a slab, with HSE06 for the band edges that are marked so", "program": "dft", "known_error": "In our tests on ten faces, ionisation energies were on average 0.4 eV off in HSE06 and 0.8 in r²SCAN, and up to 1.1 and 1.7 too low (MgO), and seven faces' affinities 0.3 and 0.4 eV off on average, and up to 0.9 and 1.2; the surface energy is untested."}, "notes": ["The band edges are the crystal's own, and leave out the face's states in the gap.", "The cut isn't flat, but goes round some atoms.", "The cut breaks 15.9 K–O (2.78 to 3.28 Å) and 5.3 Sr–O (2.50 to 2.69 Å) bonds per nm², for the two new faces together.", "The slab is bare and stoichiometric. A learned potential (PET-OMat) chose its cut and starting positions, from which r²SCAN relaxed it, with its middle held. A reconstruction may have been missed.", "The remaining notes are on the crystal's structure and ground state.", "The gap in r²SCAN is typically 20 to 30% too narrow, by our tests."], "caution": "Some of these results are doubtful; see the notes after them.", "structure": {"cell": {"a": 7.441, "c": 10.166}, "sites": [["K", "4e", 0, 0, 0.1738], ["Sr", "2c", 0, 0.5, 0.25], ["P", "8g", 0.1585, 0.2193, 0.5338], ["O", "8g", 0.0535, 0.8045, 0.565], ["O", "8g", 0.1135, 0.6926, 0.0416], ["O", "8g", 0.1888, 0.752, 0.337]], "relaxed_in": "r²SCAN", "starting_structure": "a measured one from the Crystallography Open Database", "slab": {"atoms": 95, "thickness_A": 18.6, "surface_cell": {"a": 7.44, "b": 10.17, "gamma": 90.0}}}, "values": {"surface_energy_J_per_m2": 0.53, "ionisation_energy_eV": 9.52, "electron_affinity_eV": 2.98, "ionisation_energy_hse06_eV": 10.4, "electron_affinity_hse06_eV": 2.76, "gap_at_face_eV": 5.04, "filled_surface_states_above_valence_top_eV": 1.5, "tensile_surface_stress_averaged_over_directions_N_per_m": -0.7, "outer_atoms_move_out_from_slab_middle_A": {"O": -0.07}}, "ground_state": {"method": "r²SCAN", "program": "dft", "energy_above_hull_meV_per_atom": 0, "magnetic_order": "none"}, "notes_on_the_results": {"notes": ["The gap is wider than any in our tests, so the band edges may be off by more than in those."]}, "run_times": {"this_property": ["The learned potential PET-OMat, first guess at the structure, which DFT may not use (19 atoms): 12 s on 4 vCPUs (AMD EPYC).", "The learned potential PET-OMat, screening and relaxations of candidate slabs, 4 runs (at most 128 atoms): from 3.3 min (1 face) to 13 min (12 faces) on 16 vCPUs, summing to 25 min.", "r²SCAN single point, 11 runs: from 10 s (19 atoms, 66 k-points) to 3.4 min (152 atoms, 6 k-points, cell with vacuum) on 16 vCPUs (AMD EPYC), summing to 11 min.", "r²SCAN single point, 3 runs (19 atoms): from 16 s (36 k-points) to 19 s (42 k-points) on 4 vCPUs (AMD EPYC), summing to 54 s.", "r²SCAN relaxation in a fixed cell, 4 runs (6 k-points, cell with vacuum): from 41 s (57 atoms, 6 steps) to 76 s (95 atoms, 7 steps) on 16 vCPUs (AMD EPYC), summing to 3.8 min.", "r²SCAN single point with band energies, 2 runs (95 atoms, 6 k-points, cell with vacuum): 1.7 min (bands at 14 k-points) and 1.8 min (bands at 17 k-points) on 16 vCPUs (AMD EPYC).", "r²SCAN single point with band energies, 2 runs (19 atoms, bands at 1 k-point): 9 s (16 k-points) and 9 s (3×3×3 k-mesh) on 4 vCPUs (AMD EPYC).", "HSE06 single point with band energies (19 atoms, 16 k-points, bands at 1 k-point): 14 s on 16 vCPUs (AMD EPYC).", "HSE06 single point (57 atoms, 4 k-points, cell with vacuum): 71 s on 16 vCPUs (AMD EPYC).", "Together these used 12 vCPU-hours.", "These runs were for 4 cuts of its faces together."]}}